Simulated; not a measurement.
{"formula": "BaFeCr2O8", "space_group": "C2/m", "property": "Bader charges", "method": {"name": "r²SCAN+U (U = 2.5 eV on Fe and 1 eV on Cr), with Bader's analysis of the density", "program": "our DFT code", "known_error": "In our tests on over 100 crystals, our DFT code's and VASP's mean charges of an element differed by 0.01 e in the median, and by about 0.3 e at most, in perchlorates, where our DFT code's match a calculation with all the electrons."}, "notes": ["Sites are numbered by element in the order of the structure's list, and are given only where an element's atoms differ by 0.05 e or more.", "A Bader charge is not an oxidation state: in a salt it's usually smaller, and in an alloy it also counts how the atoms share the space.", "Our own script averages the atoms' charges, and gives any maximum of the density on a bond between two like atoms of a non-metal or metalloid to those atoms.", "The remaining notes are on the crystal's structure and ground state.", "In our tests on oxides, the gap in r²SCAN with a U missed measured ones by 0.5 eV on average, and was about as often too wide as too narrow.", "r²SCAN+U can choose the wrong magnetic order, or give one to a crystal that really has none."], "caution": "The crystal's structure or ground state is in some doubt; see the notes after the results.", "structure": {"cell": {"a": 8.575, "b": 5.506, "c": 7.751, "beta": 95.17}, "sites": [["Ba", "2a", 0, 0, 0], ["Fe", "2c", 0, 0, 0.5], ["Cr", "4i", 0.3758, 0, 0.7149], ["O", "4i", 0.2342, 0, 0.5627], ["O", "4i", 0.3127, 0, 0.9083], ["O", "8j", 0.0163, 0.2515, 0.3033]], "relaxed_in": "r²SCAN+U (U = 2.5 eV on Fe and 1 eV on Cr)", "starting_structure": "a calculated one, made by putting other elements into a structure from the Materials Project or the Crystallography Open Database and relaxing it with the learned potential PET-OMat"}, "values": {"mean_charges_e": {"Ba": 1.7, "Fe": 1.69, "Cr": 2.19, "O": -0.97}, "charges_of_unlike_sites_e": {"O1": -0.88, "O2": -0.97, "O3": -1.02}, "mean_basin_volumes_Å3": {"Ba": 25.2, "Fe": 8.7, "Cr": 7.3, "O": 16.3}}, "ground_state": {"method": "r²SCAN+U", "program": "our DFT code", "energy_above_hull_meV_per_atom": 56, "magnetic_order": "ferromagnetic", "kind_of_order_is_decided_in_this_method": false}, "notes_on_the_results": {"notes": ["The basins leave out 2% of the cell, where the density is under 0.001 electrons per bohr³.", "The remaining notes are on the crystal's structure and ground state.", "The magnetic order is undecided, since the lowest states are too close to rank with confidence.", "The gap depends on the order: in r²SCAN+U and on the same k-points, another state, with opposed spins and no net moment, has a gap that is 0.05 eV wider."]}, "run_times": {"this_property": ["Our DFT code, r²SCAN+U single point with Bader charges (12 atoms, 240 k-points, spin-polarised): 28 s on 16 vCPUs (AMD EPYC)."]}}